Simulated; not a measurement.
{"formula": "Ga3AlP4", "space_group": "I-42m", "property": "electric field gradients and quadrupole couplings", "method": {"name": "r²SCAN", "program": "dft", "known_error": "In our tests on 74 crystals, 83 quadrupole couplings of various elements lay typically 10% from the measured ones, and within 25% four times in five, though small ones can be far off."}, "notes": ["The gradients are for atoms at rest. Vzz is the tensor's principal value of largest size. A coupling is the size of eQVzz/h, for the isotope's tabulated quadrupole moment Q (Stone, IAEA, INDC(NDS)-0833, 2021). A site's number counts its element's sites in the structure's order.", "The remaining notes are on the crystal's structure and ground state.", "The gap in r²SCAN is typically 20 to 30% too narrow, by our tests."], "structure": {"cell": {"a": 5.459, "c": 10.918}, "sites": [["Ga", "2a", 0, 0, 0], ["Ga", "4d", 0, 0.5, 0.25], ["Al", "2b", 0, 0, 0.5], ["P", "8i", 0.2503, 0.2503, 0.375]], "relaxed_in": "r²SCAN", "starting_structure": "a calculated one from the Alexandria database"}, "values": {"sites": {"Ga1": {"Vzz_1e21_V_per_m2": -0.038, "asymmetry": 0.0, "isotope": "69Ga", "quadrupole_coupling_size_MHz": 0.156, "highest_NQR_line_MHz": 0.078}, "Ga2": {"Vzz_1e21_V_per_m2": 0.009, "asymmetry": 0.0, "isotope": "69Ga", "quadrupole_coupling_size_MHz": 0.037, "highest_NQR_line_MHz": 0.018}, "Al": {"Vzz_1e21_V_per_m2": 0.007, "asymmetry": 0.0, "Vzz_axis": "along c", "isotope": "27Al", "quadrupole_coupling_size_MHz": 0.026, "highest_NQR_line_MHz": 0.008}, "P": {"Vzz_1e21_V_per_m2": -2.15, "asymmetry": 0.02}}}, "ground_state": {"method": "r²SCAN", "program": "dft", "energy_above_hull_meV_per_atom": 3, "magnetic_order": "none"}, "notes_on_the_results": {"notes": ["By Löwdin's projections, Al's p orbital along the axis of Vzz holds 0.58 electrons, and the two across it 0.58 each on average. These counts move charge from anions to cations, so they compare only between sites with like neighbours, and to about 0.03 electron. In our tests an imbalance of under 0.2 electron followed the gradient poorly."]}, "run_times": {"this_property": ["r²SCAN single point with electric field gradients (8 atoms, 245 k-points): 11 s on 4 vCPUs (Intel Xeon).", "r²SCAN single point (8 atoms, 245 k-points): 8 s on 4 vCPUs (AMD EPYC).", "Together these used 76 vCPU-seconds."]}}